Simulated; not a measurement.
{"formula": "C13H16S5", "space_group": "P2_1", "property": "Bader charges", "method": {"name": "r²SCAN+rVV10, with Bader's analysis of the density", "program": "our DFT code", "known_error": "In our tests on over 100 crystals, our DFT code's and VASP's mean charges of an element differed by 0.01 e in the median, and by about 0.3 e at most, in perchlorates, where our DFT code's match a calculation with all the electrons."}, "notes": ["Sites are numbered by element in the order of the structure's list, and are given only where an element's atoms differ by 0.05 e or more.", "A Bader charge is not an oxidation state: in a salt it's usually smaller, and in an alloy it also counts how the atoms share the space.", "Our own script averages the atoms' charges, and gives any maximum of the density on a bond between two like atoms of a non-metal or metalloid to those atoms.", "The remaining notes are on the crystal's structure and ground state.", "In a crystal of molecules, the gap in r²SCAN+rVV10 was typically 35 to 45% narrower than by G₀W₀ in our tests."], "values": {"mean_charges_e": {"C": -0.11, "H": 0.02, "S": 0.24}, "charges_of_unlike_sites_e": {"C1": -0.01, "C2": 0.02, "C3": -0.03, "C4": -0.34, "C5": -0.02, "C6": 0.05, "C7": -0.03, "C8": -0.03, "C9": -0.08, "C10": -0.33, "C11": 0.02, "C12": -0.68, "C13": 0.01, "H1": 0.01, "H2": 0.01, "H3": 0.0, "H4": 0.03, "H5": 0.03, "H6": 0.01, "H7": 0.01, "H8": 0.03, "H9": 0.01, "H10": 0.08, "H11": 0.01, "H12": 0.0, "H13": 0.01, "H14": 0.02, "H15": 0.01, "H16": 0.0, "S1": 0.15, "S2": 0.33, "S3": 0.18, "S4": 0.39, "S5": 0.12}, "mean_basin_volumes_Å3": {"C": 8.7, "H": 6.8, "S": 26.4}}, "structure": {"cell": {"a": 7.112, "b": 9.367, "c": 11.226, "beta": 106.26}, "sites": [["C", "2a", 0.0601, 0, 0.2399], ["C", "2a", 0.0736, 0.0147, 0.3779], ["C", "2a", 0.0961, 0.3925, 0.825], ["C", "2a", 0.1567, 0.2698, 0.1535], ["C", "2a", 0.1603, 0.8905, 0.5864], ["C", "2a", 0.2018, 0.8942, 0.4601], ["C", "2a", 0.2052, 0.7402, 0.4177], ["C", "2a", 0.2385, 0.1205, 0.4418], ["C", "2a", 0.2623, 0.9594, 0.2233], ["C", "2a", 0.307, 0.2126, 0.1161], ["C", "2a", 0.3786, 0.9918, 0.4596], ["C", "2a", 0.395, 0.482, 0.1538], ["C", "2a", 0.4393, 0.9759, 0.3398], ["H", "2a", 0.0121, 0.8507, 0.5763], ["H", "2a", 0.0727, 0.5314, 0.6105], ["H", "2a", 0.0648, 0.6873, 0.4085], ["H", "2a", 0.0721, 0.2899, 0.7773], ["H", "2a", 0.0915, 0.3762, 0.9204], ["H", "2a", 0.1749, 0.9939, 0.6326], ["H", "2a", 0.2222, 0.1625, 0.5287], ["H", "2a", 0.2428, 0.4298, 0.8271], ["H", "2a", 0.2439, 0.7264, 0.3312], ["H", "2a", 0.2517, 0.8466, 0.1971], ["H", "2a", 0.2611, 0.8171, 0.6484], ["H", "2a", 0.2672, 0.2089, 0.386], ["H", "2a", 0.3151, 0.6823, 0.489], ["H", "2a", 0.466, 0.3828, 0.6565], ["H", "2a", 0.5057, 0.9885, 0.5415], ["H", "2a", 0.4748, 0.5701, 0.67], ["S", "2a", 0.0446, 0.6718, 0.8384], ["S", "2a", 0.1767, 0.4509, 0.1897], ["S", "2a", 0.3146, 0.032, 0.0838], ["S", "2a", 0.4925, 0.3292, 0.109], ["S", "2a", 0.4977, 0.1402, 0.837]], "relaxed_in": "r²SCAN+rVV10", "starting_structure": "a measured one from the Crystallography Open Database"}, "ground_state": {"method": "r²SCAN+rVV10", "program": "our DFT code", "energy_above_hull_meV_per_atom": 154, "magnetic_order": "none"}, "run_times": {"this_property": ["Our DFT code, r²SCAN+rVV10 single point with Bader charges (68 atoms, 60 k-points): 39 s on 16 vCPUs (AMD EPYC)."]}}